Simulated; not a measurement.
{"formula": "MnPt3Te8", "space_group": "R-3m", "property": "electric field gradients and quadrupole couplings", "method": {"name": "r²SCAN+rVV10", "program": "dft", "known_error": "These runs use the DFT code's usual PAW data, as the ground state did."}, "notes": ["The gradients are for atoms at rest. Vzz is the tensor's principal value of largest size. A coupling is the size of eQVzz/h, for the isotope's tabulated quadrupole moment Q (Stone, IAEA, INDC(NDS)-0833, 2021). A site's number counts its element's sites in the structure's order.", "Spin–orbit coupling is left out, which can move the gradients at and beside Pt and Te. In our tests it moved some heavy elements' by next to nothing, and Bi's in Bi₂Se₃ by over half.", "We haven't compared a gradient at Pt with measurement, so the known error doesn't cover it.", "The gradients are those of the magnetic state, whose order, uneven filling of the orbitals or slight distortion can give a site a gradient or an asymmetry that the structure's symmetry forbids. Where it makes a site's atoms differ, the largest is given. An NQR line leaves out the hyperfine field of that order, which would split it.", "The remaining notes are on the crystal's structure and ground state.", "r²SCAN+rVV10 can give a metal moments that are too large, or that the real one lacks, and can choose the wrong order."], "caution": "Some of these results are doubtful; see the notes after them.", "values": {"sites": {"Mn": {"Vzz_1e21_V_per_m2": 1.48, "asymmetry": 0.0, "isotope": "55Mn", "quadrupole_coupling_size_MHz": 11.8, "highest_NQR_line_MHz": 3.55}, "Pt": {"Vzz_1e21_V_per_m2": -6.59, "asymmetry": 0.97}, "Te1": {"Vzz_1e21_V_per_m2": -4.85, "asymmetry": 0.01}, "Te2": {"Vzz_1e21_V_per_m2": -22.1, "asymmetry": 0.15}}}, "structure": {"cell": {"a": 7.913, "c": 18.112}, "sites": [["Mn", "3a", 0, 0, 0], ["Pt", "9e", 0.5, 0, 0], ["Te", "6c", 0, 0, 0.2562], ["Te", "18h", 0.1646, 0.8354, 0.5869]], "relaxed_in": "r²SCAN+rVV10", "starting_structure": "a calculated one from the Alexandria database"}, "ground_state": {"method": "r²SCAN+rVV10", "program": "dft", "energy_above_hull_meV_per_atom": 42, "magnetic_order": "ferromagnetic"}, "notes_on_the_results": {"notes": ["By Löwdin's projections in the DFT code, Pt's d orbitals hold 8.88 electrons, and dxy + dx²−y² − (dxz + dyz)/2 − dz² is +0.01, with z along the axis of Vzz. These counts move charge from anions to cations, so they compare only between sites with like neighbours, and to about 0.03 electron. A positive imbalance makes Vzz more positive, but uneven p orbitals, which aren't counted, often outweigh it.", "The gradient at Pt is what is left of large parts that cancel.", "At Mn, Te1 and Te2, a coarser mesh of k-points may change the gradient by up to a quarter, or by 0.04 × 10²¹ V/m² where it is small.", "Where the asymmetry is near 1, Vzz's sign and axis say little.", "The remaining notes are on the crystal's structure and ground state.", "The crystal's relaxation began in space group C2/m with 12 atoms in the primitive cell, and ended within 0.03 Å of the higher symmetry of space group R-3m.", "Spin–orbit coupling takes the ground state's density of states at the Fermi level from 0.27 to 0.32 per eV per atom."]}, "run_times": {"this_property": ["r²SCAN+rVV10 single point with electric field gradients (12 atoms, 576 k-points, spin-polarised): 2.8 min on 16 vCPUs (Intel Xeon).", "r²SCAN+rVV10 single point with electric field gradients on a coarser k-mesh as a check (12 atoms, 294 k-points, spin-polarised): 62 s on 16 vCPUs (Intel Xeon).", "r²SCAN+rVV10 single point (12 atoms, 384 k-points, spin-polarised): 1.7 min on 16 vCPUs (AMD EPYC).", "Together these used 88 vCPU-minutes."]}}